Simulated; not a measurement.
{"material": "amorphous Ta₂O₅ on monolayer MoTe₂", "family": "amorphous insulators on monolayer channels", "design": {"channel": "MoTe2", "host": "Ta", "guest": null, "share": 0.1, "nitrogen": 0}, "what": "one periodic stack of amorphous Ta₂O₅ and monolayer MoTe₂, with two interfaces", "formula": "Mo12Ta38H8O99Te24", "method": "A stack is periodic, with one perfect trigonal prismatic sheet of 12 formula units between the two faces of a film of the insulator. The film was melted and quenched alone by the learned potential PET-MAD, with every mass set to 25 u, and four hydrogens on each face, which extra anions balance (two H₂O in an oxide). Restraints kept it within 21 Å, the anions apart, and each hydrogen on an anion near its face. That potential, with D3's dispersion, laid the sheet on the film and set the stack's height. Then r²SCAN+rVV10 relaxed its atoms for up to about eight steps at Γ, and r²SCAN at one other k-point lined up the sheet and the film's middle by the potentials at their atoms. The insulator's edges are medians over 6 cells of the glass alone, which PET-MAD quenched and r²SCAN relaxed. They are from PBE0 with 1/ε∞ of exact exchange, in one snapshot of PET-MAD's zero-point and 300 K vibrations. The sheet is cut from the 2H crystal, as r²SCAN+rVV10 relaxes that. Its edges are the free sheet's in HSE06, each moved as spin–orbit coupling moves r²SCAN's. The code is our DFT code, but for the crystal, the spin–orbit shifts and the glass's ε∞, which are VASP's.", "check_against_measurements": {"summary": "This method failed its check, against 20 barriers for holes by photoemission on MoS₂ and WS₂ of one or more layers. A change of insulator was 1.31 eV off (root mean square), where 0.5 was allowed and predicting no change gives 1.28. The values were 1.0 eV off, and the worst, one each of TiO₂ and ZnO, 2.5 eV. Three changes of channel on silica were 0.95 eV off, against 0.57. Six conduction edges by internal photoemission were from 0.4 eV too low to 1.4 eV too high. These figures are from before hydrogen was tethered to the anions in the melt. The channel's gap, which the barrier for electrons subtracts, is unchecked, as are the density, the permittivity and the bonds.", "properties": {}}, "caveats": ["The barriers rest on the dipoles of the film's faces, which the potential and the assumed amount of hydrogen set, and the standard errors leave that out. The potential feels no long-range field, and nothing keeps a film unpolarised. So a stack's barriers are for the film's middle, between faces whose own can differ by 2 eV. An insulator that is grown on a sheet may meet it quite differently, and its screening of the sheet's gap isn't included.", "A stack has a gap if r²SCAN gives it over 0.3 eV at its one k-point. The others are averaged in, and the mean is unsound if they are the majority.", "By our own rule, a cell is partly crystallised if its cations' strongest Bragg peak is over half a perfect crystal's. Glassy ones have 0.15 to 0.4 of it, and some lie between.", "The hybrid's gaps of these glasses can miss those of real films by about 2 eV either way. Silica's is 9.9 eV against a measured 8.9 (Afanas'ev and Stesmans, 2000).", "The quick quench leaves defects in some films, such as molecules of water, or silicon with under four anions."], "this_stack": {"electron_barrier_ev": 0.868, "hole_barrier_ev": 3.438, "r2scan_gap_at_one_k_point_ev": 1.518}, "mean_of_all_stacks": {"electron_barrier_ev": 0.472, "hole_barrier_ev": 3.834, "percent_with_a_gap": 100.0}, "partly_crystallised": false, "strongest_bragg_peak_of_the_cations": 0.222, "closest_pair_across_without_hydrogen": {"atoms": "Te–O", "angstrom": 2.96}, "hydrogens_on_no_anion": 0, "quench_ps": 13.8, "structure_from_learned_potential": {"lattice_angstrom": [[12.271, 0.0, 0.0], [-6.135, 10.627, 0.0], [0.0, 0.0, 28.028]], "sites_fractional": [["Mo", 0.1548, 0.647, 0.0589], ["Te", 0.821, 0.3139, 0.9949], ["Te", 0.8211, 0.3128, 0.123], ["Mo", 0.3207, 0.9796, 0.0578], ["Te", 0.9847, 0.6439, 0.9959], ["Te", 0.9869, 0.6475, 0.1224], ["Mo", 0.1565, 0.1477, 0.0564], ["Te", 0.8193, 0.8132, 0.9937], ["Te", 0.8209, 0.815, 0.1225], ["Mo", 0.3208, 0.4808, 0.0586], ["Te", 0.9881, 0.1484, 0.9939], ["Te", 0.9913, 0.1471, 0.121], ["Mo", 0.4866, 0.8134, 0.0581], ["Te", 0.1544, 0.481, 0.9944], ["Te", 0.1544, 0.4802, 0.1235], ["Mo", 0.4871, 0.3138, 0.0584], ["Te", 0.1533, 0.9777, 0.9932], ["Te", 0.1521, 0.9793, 0.1202], ["Mo", 0.6542, 0.6476, 0.0586], ["Te", 0.3227, 0.3161, 0.9934], ["Te", 0.3194, 0.3124, 0.1222], ["Mo", 0.8218, 0.9807, 0.0579], ["Te", 0.4875, 0.6471, 0.9943], ["Te", 0.4877, 0.6482, 0.1227], ["Mo", 0.6541, 0.1475, 0.0585], ["Te", 0.3199, 0.8125, 0.9939], ["Te", 0.3214, 0.8146, 0.1224], ["Mo", 0.8187, 0.4786, 0.0593], ["Te", 0.4874, 0.1467, 0.994], ["Te", 0.486, 0.1461, 0.1222], ["Mo", 0.9849, 0.813, 0.0578], ["Te", 0.6542, 0.4804, 0.9946], ["Te", 0.6529, 0.4801, 0.1229], ["Mo", 0.9886, 0.3148, 0.0588], ["Te", 0.654, 0.9806, 0.9944], ["Te", 0.6543, 0.9801, 0.1217], ["O", 0.9385, 0.9124, 0.7439], ["Ta", 0.2936, 0.2421, 0.7317], ["Ta", 0.9512, 0.9309, 0.2966], ["O", 0.8473, 0.1461, 0.1984], ["O", 0.7185, 0.0216, 0.6607], ["Ta", 0.197, 0.3569, 0.4706], ["O", 0.7788, 0.0305, 0.7565], ["O", 0.409, 0.9526, 0.4314], ["O", 0.537, 0.0934, 0.8215], ["O", 0.1643, 0.0899, 0.7587], ["O", 0.9605, 0.5665, 0.6443], ["O", 0.6948, 0.7699, 0.4982], ["O", 0.1934, 0.9262, 0.702], ["Ta", 0.6332, 0.0438, 0.7777], ["O", 0.1127, 0.8653, 0.4208], ["O", 0.0206, 0.2449, 0.3553], ["O", 0.1766, 0.5671, 0.7066], ["O", 0.5332, 0.6761, 0.7498], ["Ta", 0.2743, 0.9247, 0.3898], ["Ta", 0.8383, 0.9233, 0.5174], ["O", 0.9787, 0.3171, 0.7005], ["O", 0.4453, 0.2888, 0.2852], ["O", 0.9776, 0.109, 0.6741], ["O", 0.8219, 0.2882, 0.5056], ["Ta", 0.1443, 0.4449, 0.7494], ["O", 0.8335, 0.477, 0.7307], ["O", 0.973, 0.6175, 0.4665], ["O", 0.8274, 0.7116, 0.4122], ["Ta", 0.398, 0.1107, 0.8259], ["O", 0.8518, 0.937, 0.4429], ["O", 0.5615, 0.556, 0.3097], ["Ta", 0.019, 0.2692, 0.6375], ["O", 0.562, 0.002, 0.3553], ["O", 0.22, 0.74, 0.6388], ["Ta", 0.6489, 0.8513, 0.6222], ["Ta", 0.5886, 0.0229, 0.4267], ["O", 0.4371, 0.0466, 0.6427], ["O", 0.2522, 0.809, 0.3497], ["O", 0.4757, 0.648, 0.8471], ["O", 0.5526, 0.3579, 0.4188], ["Ta", 0.2711, 0.4745, 0.5899], ["O", 0.6527, 0.2559, 0.3318], ["O", 0.1838, 0.3075, 0.6231], ["O", 0.5681, 0.4936, 0.499], ["O", 0.4474, 0.4102, 0.7229], ["O", 0.7134, 0.8044, 0.3613], ["O", 0.8983, 0.2019, 0.5916], ["O", 0.6197, 0.1877, 0.4237], ["O", 0.2716, 0.9618, 0.7906], ["Ta", 0.6014, 0.0938, 0.3001], ["Ta", 0.3307, 0.7054, 0.671], ["O", 0.1543, 0.9572, 0.6014], ["O", 0.6128, 0.6956, 0.6027], ["Ta", 0.4635, 0.4358, 0.4448], ["O", 0.2441, 0.6092, 0.5686], ["O", 0.7247, 0.6064, 0.7033], ["O", 0.2937, 0.1739, 0.6717], ["O", 0.3064, 0.7637, 0.8264], ["O", 0.8789, 0.0914, 0.5089], ["O", 0.93, 0.7689, 0.6475], ["O", 0.9961, 0.4137, 0.7807], ["O", 0.7866, 0.1459, 0.3007], ["O", 0.8394, 0.4067, 0.4208], ["O", 0.2948, 0.0631, 0.3542], ["O", 0.6333, 0.042, 0.4939], ["Ta", 0.9327, 0.1023, 0.4021], ["O", 0.4198, 0.228, 0.8749], ["Ta", 0.1036, 0.2752, 0.2972], ["O", 0.7491, 0.8389, 0.6737], ["Ta", 0.4225, 0.7187, 0.795], ["O", 0.8005, 0.6665, 0.5637], ["Ta", 0.8937, 0.6302, 0.6893], ["O", 0.2842, 0.1048, 0.2184], ["O", 0.5622, 0.8849, 0.8079], ["Ta", 0.963, 0.7571, 0.4509], ["Ta", 0.0894, 0.5998, 0.5926], ["O", 0.0597, 0.8301, 0.8208], ["O", 0.2251, 0.2176, 0.3044], ["O", 0.7333, 0.5058, 0.3568], ["Ta", 0.6096, 0.5573, 0.5638], ["O", 0.341, 0.5024, 0.4495], ["O", 0.1949, 0.321, 0.736], ["O", 0.0622, 0.7287, 0.5657], ["Ta", 0.3088, 0.1129, 0.2868], ["O", 0.3097, 0.9799, 0.8795], ["O", 0.5867, 0.6057, 0.4108], ["O", 0.2701, 0.4362, 0.2938], ["O", 0.0741, 0.4217, 0.4552], ["Ta", 0.8545, 0.9805, 0.7094], ["O", 0.5509, 0.0264, 0.7228], ["Ta", 0.763, 0.1358, 0.538], ["Ta", 0.9457, 0.4428, 0.4764], ["O", 0.574, 0.8508, 0.4297], ["Ta", 0.2086, 0.8325, 0.8465], ["Ta", 0.7139, 0.6463, 0.3465], ["O", 0.9945, 0.499, 0.5406], ["Ta", 0.5843, 0.561, 0.742], ["O", 0.6522, 0.1295, 0.5895], ["Ta", 0.8523, 0.3388, 0.735], ["O", 0.782, 0.0976, 0.4088], ["O", 0.7106, 0.9404, 0.5642], ["O", 0.1132, 0.9699, 0.2813], ["O", 0.6126, 0.9885, 0.2492], ["O", 0.0489, 0.3426, 0.2479], ["O", 0.0071, 0.7312, 0.7347], ["Ta", 0.9593, 0.7992, 0.582], ["O", 0.7277, 0.2499, 0.6826], ["Ta", 0.2707, 0.0172, 0.6485], ["O", 0.6025, 0.4411, 0.6009], ["O", 0.1131, 0.7103, 0.8928], ["Ta", 0.6759, 0.7834, 0.4275], ["O", 0.3472, 0.5703, 0.6496], ["O", 0.2757, 0.5426, 0.7906], ["O", 0.9169, 0.9319, 0.5774], ["O", 0.6235, 0.5444, 0.8052], ["Ta", 0.7907, 0.0479, 0.2502], ["Ta", 0.3983, 0.4038, 0.3135], ["O", 0.7502, 0.2254, 0.7812], ["O", 0.3153, 0.2948, 0.4711], ["O", 0.4337, 0.0633, 0.2826], ["O", 0.6429, 0.2406, 0.239], ["Ta", 0.6829, 0.3443, 0.3893], ["O", 0.8137, 0.9012, 0.2539], ["O", 0.9593, 0.8491, 0.5045], ["Ta", 0.0916, 0.907, 0.7589], ["O", 0.3825, 0.7654, 0.7337], ["O", 0.0666, 0.1966, 0.4431], ["O", 0.9872, 0.1089, 0.2728], ["O", 0.4018, 0.2192, 0.7771], ["O", 0.4915, 0.8312, 0.6396], ["O", 0.8601, 0.7499, 0.3096], ["O", 0.3809, 0.3857, 0.3766], ["O", 0.0822, 0.4422, 0.6207], ["O", 0.4223, 0.5028, 0.5673], ["Ta", 0.6165, 0.0969, 0.6545], ["O", 0.1747, 0.369, 0.5341], ["O", 0.961, 0.9982, 0.3575], ["H", 0.6044, 0.2858, 0.2532], ["H", 0.2022, 0.0412, 0.2078], ["H", 0.5907, 0.1972, 0.2118], ["H", 0.9762, 0.2889, 0.2278], ["H", 0.5923, 0.578, 0.8299], ["H", 0.4114, 0.5684, 0.8594], ["H", 0.0286, 0.6667, 0.9052], ["H", 0.407, 0.2041, 0.9082]]}, "structure_after_r2scan": {"lattice_angstrom": [[12.271, 0.0, 0.0], [-6.135, 10.627, 0.0], [0.0, 0.0, 28.028]], "sites_fractional": [["Mo", 0.157, 0.6193, 0.0541], ["Te", 0.8188, 0.2847, 0.9892], ["Te", 0.8192, 0.2857, 0.1189], ["Mo", 0.3169, 0.9481, 0.0537], ["Te", 0.9826, 0.6156, 0.9932], ["Te", 0.9845, 0.6176, 0.1168], ["Mo", 0.1566, 0.1187, 0.0527], ["Te", 0.818, 0.785, 0.9888], ["Te", 0.8186, 0.7857, 0.1189], ["Mo", 0.3161, 0.4498, 0.0536], ["Te", 0.9861, 0.1192, 0.9903], ["Te", 0.9895, 0.1188, 0.1163], ["Mo", 0.4859, 0.7886, 0.0539], ["Te", 0.1523, 0.4526, 0.9891], ["Te", 0.1525, 0.4519, 0.1188], ["Mo", 0.486, 0.2885, 0.054], ["Te", 0.1522, 0.9501, 0.9888], ["Te", 0.1512, 0.9507, 0.117], ["Mo", 0.6553, 0.6187, 0.054], ["Te", 0.3203, 0.2865, 0.9892], ["Te", 0.3184, 0.2856, 0.1181], ["Mo", 0.8171, 0.9494, 0.0537], ["Te", 0.4861, 0.6193, 0.9908], ["Te", 0.4854, 0.6188, 0.117], ["Mo", 0.6564, 0.1189, 0.054], ["Te", 0.3202, 0.7853, 0.9889], ["Te", 0.3199, 0.7856, 0.1191], ["Mo", 0.8126, 0.4462, 0.0541], ["Te", 0.4865, 0.1186, 0.9909], ["Te", 0.4864, 0.1186, 0.117], ["Mo", 0.9834, 0.7877, 0.0537], ["Te", 0.6513, 0.4518, 0.9891], ["Te", 0.6511, 0.4516, 0.1191], ["Mo", 0.9858, 0.2883, 0.054], ["Te", 0.6529, 0.9524, 0.9892], ["Te", 0.6534, 0.9519, 0.1186], ["O", 0.9176, 0.9168, 0.7492], ["Ta", 0.2806, 0.241, 0.7273], ["Ta", 0.9562, 0.9406, 0.3004], ["O", 0.8618, 0.1526, 0.1999], ["O", 0.7192, 0.0296, 0.6619], ["Ta", 0.2087, 0.383, 0.4728], ["O", 0.7708, 0.0392, 0.7589], ["O", 0.415, 0.9596, 0.4303], ["O", 0.5315, 0.1093, 0.8194], ["O", 0.1471, 0.1024, 0.7614], ["O", 0.9518, 0.5628, 0.6499], ["O", 0.7022, 0.7798, 0.5003], ["O", 0.1548, 0.9306, 0.7032], ["Ta", 0.6247, 0.0528, 0.7789], ["O", 0.1188, 0.8615, 0.4224], ["O", 0.026, 0.2544, 0.3595], ["O", 0.1677, 0.5915, 0.6963], ["O", 0.5349, 0.6759, 0.7612], ["Ta", 0.2787, 0.9291, 0.3888], ["Ta", 0.8462, 0.9311, 0.5195], ["O", 0.9646, 0.3174, 0.6947], ["O", 0.449, 0.2951, 0.2862], ["O", 0.9743, 0.1045, 0.6757], ["O", 0.8269, 0.2932, 0.5057], ["Ta", 0.1431, 0.4591, 0.7358], ["O", 0.8208, 0.479, 0.7337], ["O", 0.9698, 0.6221, 0.473], ["O", 0.8342, 0.7203, 0.4148], ["Ta", 0.3864, 0.1182, 0.8242], ["O", 0.8624, 0.943, 0.4453], ["O", 0.5666, 0.5625, 0.3116], ["Ta", 0.0205, 0.2594, 0.6383], ["O", 0.573, 0.0132, 0.3553], ["O", 0.2581, 0.8263, 0.6517], ["Ta", 0.6521, 0.8639, 0.6226], ["Ta", 0.5936, 0.0281, 0.4252], ["O", 0.4441, 0.0715, 0.6431], ["O", 0.2589, 0.816, 0.3481], ["O", 0.4315, 0.6549, 0.8528], ["O", 0.5641, 0.3669, 0.4257], ["Ta", 0.2768, 0.4804, 0.599], ["O", 0.6521, 0.2644, 0.3336], ["O", 0.1906, 0.3072, 0.6199], ["O", 0.5724, 0.5067, 0.5023], ["O", 0.4314, 0.4148, 0.7213], ["O", 0.722, 0.8132, 0.3628], ["O", 0.905, 0.1997, 0.5914], ["O", 0.63, 0.1951, 0.4251], ["O", 0.2587, 0.972, 0.7887], ["Ta", 0.6091, 0.1049, 0.299], ["Ta", 0.3317, 0.7228, 0.666], ["O", 0.152, 0.9568, 0.6011], ["O", 0.62, 0.7098, 0.602], ["Ta", 0.4717, 0.4453, 0.4468], ["O", 0.2477, 0.6425, 0.5962], ["O", 0.7124, 0.6091, 0.7044], ["O", 0.2894, 0.159, 0.675], ["O", 0.287, 0.7671, 0.8142], ["O", 0.8856, 0.0982, 0.5084], ["O", 0.9243, 0.7683, 0.6491], ["O", 0.0025, 0.4273, 0.7724], ["O", 0.7934, 0.1641, 0.3001], ["O", 0.8485, 0.4142, 0.4204], ["O", 0.2948, 0.0675, 0.3546], ["O", 0.6368, 0.046, 0.4939], ["Ta", 0.9447, 0.1155, 0.4064], ["O", 0.3963, 0.2353, 0.8706], ["Ta", 0.1099, 0.2871, 0.3009], ["O", 0.736, 0.8393, 0.6773], ["Ta", 0.4125, 0.7238, 0.7943], ["O", 0.806, 0.6753, 0.5639], ["Ta", 0.8788, 0.6322, 0.694], ["O", 0.287, 0.108, 0.2193], ["O", 0.549, 0.8915, 0.8074], ["Ta", 0.9688, 0.7649, 0.4538], ["Ta", 0.0678, 0.5838, 0.5989], ["O", 0.0501, 0.842, 0.8236], ["O", 0.2313, 0.2288, 0.3044], ["O", 0.7367, 0.5135, 0.3603], ["Ta", 0.6156, 0.5669, 0.5671], ["O", 0.3491, 0.5157, 0.4447], ["O", 0.181, 0.3272, 0.7207], ["O", 0.0627, 0.7255, 0.5738], ["Ta", 0.3125, 0.1185, 0.2866], ["O", 0.3068, 0.9839, 0.8762], ["O", 0.5944, 0.6139, 0.4133], ["O", 0.2744, 0.4471, 0.3038], ["O", 0.0812, 0.4413, 0.4551], ["Ta", 0.8402, 0.9851, 0.7114], ["O", 0.5493, 0.0329, 0.7222], ["Ta", 0.7645, 0.1381, 0.5374], ["Ta", 0.9467, 0.4498, 0.4769], ["O", 0.583, 0.8583, 0.4305], ["Ta", 0.1979, 0.8371, 0.8442], ["Ta", 0.7193, 0.6537, 0.3476], ["O", 0.9934, 0.4956, 0.5446], ["Ta", 0.5719, 0.5548, 0.7444], ["O", 0.6594, 0.1364, 0.5893], ["Ta", 0.8467, 0.3446, 0.7337], ["O", 0.79, 0.1022, 0.4106], ["O", 0.719, 0.9519, 0.5644], ["O", 0.1161, 0.9778, 0.2841], ["O", 0.6214, 0.9987, 0.2506], ["O", 0.0581, 0.3489, 0.2497], ["O", 0.9821, 0.7338, 0.7403], ["Ta", 0.9642, 0.8063, 0.5849], ["O", 0.7201, 0.2596, 0.6815], ["Ta", 0.2609, 0.986, 0.6499], ["O", 0.6173, 0.4558, 0.6047], ["O", 0.1154, 0.7146, 0.8905], ["Ta", 0.6867, 0.7929, 0.4289], ["O", 0.354, 0.5769, 0.6568], ["O", 0.2723, 0.5487, 0.7778], ["O", 0.919, 0.9376, 0.5808], ["O", 0.6131, 0.5069, 0.8017], ["Ta", 0.8012, 0.059, 0.2517], ["Ta", 0.4029, 0.4084, 0.3164], ["O", 0.7507, 0.2347, 0.7809], ["O", 0.3233, 0.3176, 0.4785], ["O", 0.4379, 0.0703, 0.2841], ["O", 0.6452, 0.2491, 0.2396], ["Ta", 0.6878, 0.3508, 0.391], ["O", 0.8213, 0.9102, 0.2569], ["O", 0.9703, 0.8601, 0.5075], ["Ta", 0.0748, 0.92, 0.7616], ["O", 0.396, 0.768, 0.7271], ["O", 0.078, 0.2174, 0.4482], ["O", 0.9903, 0.1171, 0.2789], ["O", 0.389, 0.2216, 0.7735], ["O", 0.4935, 0.8457, 0.634], ["O", 0.8661, 0.7559, 0.3119], ["O", 0.3941, 0.3833, 0.3795], ["O", 0.0837, 0.4337, 0.6211], ["O", 0.427, 0.5072, 0.5755], ["Ta", 0.6124, 0.1062, 0.654], ["O", 0.1998, 0.4294, 0.5346], ["O", 0.9703, 0.0094, 0.3622], ["H", 0.6043, 0.2938, 0.2523], ["H", 0.2142, 0.0431, 0.2029], ["H", 0.5988, 0.2073, 0.2109], ["H", 0.9905, 0.2971, 0.2272], ["H", 0.6113, 0.5338, 0.8339], ["H", 0.3766, 0.5741, 0.8668], ["H", 0.0441, 0.6614, 0.9107], ["H", 0.368, 0.219, 0.9034]]}, "definitions": "The barrier for holes is the channel's valence edge less the insulator's, and that for electrons is the insulator's conduction edge less the channel's. By our own rule, the glass's valence edge passes over one filled level for every 20 anions, which in oxides usually puts it 0.2 to 0.7 eV under the highest, and with nitrogen can put it further. Its conduction edge passes over up to as many empty levels that are spread over fewer than ten atoms.", "run_times": ["r²SCAN and HSE06 on the channel in our DFT code, 2 runs (3 to 12 atoms): 17 to 235 s each on 16 vCPUs (AMD EPYC, Intel Xeon).", "melt, quench and vibrations of the glass with PET-MAD, 6 runs (98 atoms): 900 to 1,981 s each on 4 vCPUs (AMD EPYC, Intel Xeon).", "r²SCAN relaxation of the glass in our DFT code, 6 runs (98 atoms): 135 to 507 s each on 16 vCPUs (AMD EPYC, Intel Xeon).", "levels of the glass in our DFT code, once with HSE06 and twice with dielectric-dependent PBE0, 6 runs (98 atoms): 205 to 414 s each on 16 vCPUs (AMD EPYC).", "melt and quench of the film with PET-MAD, 16 runs (145 atoms): 1,955 to 2,826 s each on 4 vCPUs (AMD EPYC).", "relaxation of the sheet on the film with PET-MAD and D3, 16 runs (181 atoms): 426 to 715 s each on 4 vCPUs (AMD EPYC).", "r²SCAN+rVV10 relaxation of the stack in our DFT code, 16 runs (181 atoms): 100 to 354 s each on 16 vCPUs (AMD EPYC, Intel Xeon)."]}